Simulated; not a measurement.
{"material": "amorphous SiO₂/largely crystalline HfO₂ with an oxide layer of 50% Sr and 50% Zr", "family": "dipole layers between amorphous silica and largely crystalline hafnia", "design": {"dopant": "Zr", "codopant": "Sr", "share": 50}, "added_cations_1e14_per_cm2": {"Sr": 3.63, "Zr": 3.63}, "method": "Learned potentials made this structure. NEP89 quenched the two films, and PET-MAD relaxed them, and then, with every mass set to 25 u, melted the middle of the stack at 5000 K, held it at 3200 K for 4.5 ps, cooled it to 1400 K in 9 ps and then to 100 K, and relaxed it. r²SCAN at 500 eV (PAW, Γ point, dipole correction) then relaxed it for up to 12 steps, towards 0.12 eV/Å. Atoms tagged 0 stayed where the potentials put them, and those tagged 2 moved as one body. The undoped stacks' and crystalline oxides' values were calculated beforehand in the DFT code, with the same PAW files. A threshold shift is the vacuum step of a blank, which is the same stack with a layer of HfO₂, less this stack's.", "check_against_measurements": "This method missed its check: for six elements, differences between mean shifts were 0.32 V off, where 0.25 was allowed and predicting no change gives 0.44. That supports a large change's direction, and not its size. The other quantities are unchecked. Measured with Sr alone, in other stacks: the most negative of five caps of unknown dose (Kirsch et al., Applied Physics Letters, 2008), whose shifts were 0.25 to 0.6 V in size (Sivasubramani et al., VLSI Symposium 2007). No measured shift was compared for Zr.", "limits": "There is no silicon channel, gate metal or fixed charge, and the layer was put at the interface by hand. The potentials have no explicit long-range electrostatics. PET-MAD's energies favour large dipoles more than r²SCAN's do, so it probably exaggerates differences between layers. The slab's free faces can set its gap. The melt's height is fixed by an assumed volume for each oxide, which the added thickness mostly repeats.", "note": "This is one small glass. Its step scatters from glass to glass by 0.6 to 1.2 V, depending on the layer, so only the mean of many is a prediction. A state's shares are as the DFT code divides it among the atoms, and another division would give other shares.", "zero_of_the_shifts": "The blank only adds HfO₂ to HfO₂, which should shift nothing, yet its vacuum step lies 0.26 ± 0.05 V from that of the stack with no layer, for an unknown cause. So the zero of these shifts is unsure by about that much, and those from the blank were mostly more negative than the measured ones.", "threshold_shift_of_all_cells_V": {"mean": -0.602, "standard_error": 0.078, "cells": 128, "mean_from_the_stack_with_no_layer": -0.338}, "r2SCAN": {"vacuum_step_hafnia_less_silica_eV": 0.034, "slab_gap_eV": 3.492, "highest_filled_state_shares": {"O": 0.93, "Si": 0.0, "Hf": 0.05, "Sr": 0.01, "Zr": 0.0}, "lowest_empty_state_shares": {"O": 0.49, "Si": 0.05, "Hf": 0.03, "Sr": 0.07, "Zr": 0.36}, "threshold_shift_V": -1.448, "largest_force_left_eV_per_angstrom": 0.755, "dopants": {"Sr": {"effective_coordination_number": 4.68, "oxygen_bond_angstrom": 2.539, "share_of_its_oxygens_on_Si": 0.88, "share_of_its_oxygens_on_Hf": 0.06}, "Zr": {"effective_coordination_number": 4.6, "oxygen_bond_angstrom": 2.038, "share_of_its_oxygens_on_Si": 0.47, "share_of_its_oxygens_on_Hf": 0.41}}, "Si_O_Si_bridges": 41, "oxygens_on_one_Si": 14, "O_O_bonds": 0}, "structure_from_the_learned_potentials": {"cell_angstrom": [10.5, 10.5, 29.0], "elements": "O O O O O Si Si O Si Si Si O Si Si O O O Si O Si Si O O Si Si Si O O O O O Si O O O O O O O O Si O O O Si O O O O O O O O Si O O O Si Si O Si Si Si O Si O Si O O O O O Hf O O O Hf O Hf O O O O O O O Hf O O O Hf Hf O O O O Hf O O O O O O Hf Hf O Hf O Hf O O Hf O O Hf Hf O O Hf O Hf O Hf O Hf O Hf O O Hf O Hf O O Hf O O O O O O O Hf Hf Sr O O O O O Zr Sr Zr Sr Zr O O O O O Sr O O Zr", "tags": "10101100000011110010110100110001001100111010000101011100101101001011011021122222121211221221222121211111111222211122211221121112221212122121121111111111111111111111", "positions_angstrom": [[9.48, 7.485, 10.253], [6.463, 9.793, 5.187], [6.65, 8.158, 11.989], [7.145, 3.904, 5.568], [8.262, 6.109, 12.232], [9.318, 0.818, 8.944], [5.062, 9.721, 6.025], [4.737, 3.018, 6.111], [2.286, 0.317, 6.105], [1.471, 7.931, 7.374], [6.609, 5.971, 8.46], [3.157, 4.156, 7.841], [1.212, 6.606, 15.912], [8.57, 6.211, 10.633], [1.216, 8.214, 8.959], [5.902, 6.064, 13.418], [5.326, 6.929, 8.086], [5.747, 4.28, 6.303], [2.749, 0.813, 12.743], [3.699, 2.698, 7.301], [0.174, 8.613, 10.166], [4.636, 4.352, 10.295], [3.79, 0.089, 5.469], [3.808, 5.643, 10.94], [8.681, 3.822, 6.136], [6.807, 9.943, 8.454], [10.041, 10.093, 9.711], [4.55, 9.727, 11.702], [4.597, 8.189, 5.915], [6.177, 4.528, 7.854], [0.676, 4.201, 8.48], [5.159, 2.782, 9.997], [8.748, 3.639, 7.756], [8.982, 10.395, 5.248], [10.082, 3.764, 13.577], [7.064, 6.118, 9.995], [1.889, 9.407, 6.816], [8.011, 6.479, 7.74], [9.716, 2.225, 9.71], [7.71, 0.67, 8.978], [2.154, 4.208, 9.177], [4.516, 2.015, 8.52], [5.354, 1.158, 13.573], [9.978, 0.842, 7.464], [9.97, 1.032, 5.848], [5.452, 10.163, 7.564], [8.366, 7.775, 5.425], [2.091, 2.966, 10.21], [2.732, 6.909, 7.121], [1.006, 8.964, 11.457], [0.962, 0.732, 5.241], [4.436, 1.744, 11.087], [4.62, 3.506, 14.482], [4.323, 0.748, 12.389], [9.45, 2.54, 5.489], [2.49, 1.681, 6.978], [4.484, 7.169, 10.812], [7.912, 9.303, 5.766], [5.43, 8.501, 11.018], [6.2, 9.1, 9.702], [9.066, 6.73, 6.48], [7.122, 7.041, 13.06], [4.341, 6.862, 6.776], [4.889, 5.607, 5.871], [5.772, 2.36, 14.689], [9.337, 5.275, 5.798], [9.736, 3.733, 9.022], [6.697, 2.792, 10.288], [0.046, 7.358, 6.81], [2.461, 5.605, 9.976], [9.276, 4.773, 10.218], [7.828, 9.237, 7.4], [9.577, 9.32, 22.273], [1.58, 5.895, 19.89], [5.082, 5.894, 16.239], [0.189, 0.57, 21.994], [6.908, 7.57, 23.364], [5.757, 2.32, 23.803], [4.317, 2.318, 22.284], [2.949, 9.312, 23.746], [9.302, 9.33, 20.152], [0.504, 5.821, 23.809], [0.46, 5.158, 16.158], [5.757, 5.824, 23.803], [9.349, 0.57, 18.134], [9.325, 2.285, 20.129], [6.909, 4.071, 23.369], [2.947, 5.815, 23.757], [4.048, 9.289, 20.174], [0.19, 4.068, 21.997], [9.574, 2.32, 22.276], [2.832, 7.519, 19.616], [2.912, 0.569, 21.798], [5.437, 4.068, 21.987], [2.948, 2.311, 23.762], [4.354, 7.586, 18.271], [9.575, 5.82, 22.272], [1.32, 3.982, 18.246], [0.505, 2.318, 23.813], [7.017, 8.034, 17.717], [4.09, 2.28, 20.092], [4.233, 0.468, 18.246], [10.49, 7.535, 15.341], [5.387, 2.268, 18.368], [0.17, 5.705, 18.468], [1.594, 7.004, 17.48], [0.451, 9.548, 17.638], [5.438, 7.566, 21.978], [4.32, 5.816, 22.283], [2.914, 7.556, 21.798], [8.196, 2.324, 23.741], [8.126, 7.659, 19.575], [6.573, 3.965, 18.023], [4.101, 5.722, 20.058], [1.657, 7.566, 23.382], [1.655, 4.065, 23.389], [8.165, 4.07, 21.784], [4.075, 3.925, 18.147], [5.287, 5.618, 18.206], [8.164, 0.574, 21.784], [6.906, 0.571, 23.367], [9.339, 5.891, 20.113], [2.708, 0.559, 19.623], [8.196, 9.321, 23.734], [2.729, 3.999, 19.7], [1.558, 2.282, 20.054], [8.047, 0.494, 19.738], [2.912, 4.058, 21.805], [0.506, 9.318, 23.81], [4.322, 9.317, 22.275], [1.376, 0.848, 18.072], [1.657, 0.566, 23.385], [1.663, 9.156, 19.272], [0.193, 7.571, 21.988], [7.869, 4.123, 19.626], [5.757, 9.32, 23.796], [8.197, 5.824, 23.736], [9.574, 7.551, 18.023], [8.167, 7.568, 21.781], [6.853, 5.963, 19.549], [9.313, 4.13, 18.247], [5.435, 0.57, 21.982], [0.106, 2.364, 18.532], [5.447, 9.292, 18.556], [1.886, 3.338, 12.697], [6.796, 0.456, 18.041], [8.733, 9.776, 15.928], [1.425, 9.646, 16.075], [6.815, 2.269, 19.834], [9.545, 2.332, 16.37], [9.381, 4.1, 15.374], [8.035, 3.353, 12.141], [8.437, 7.613, 16.101], [1.496, 9.044, 13.845], [4.343, 5.513, 14.515], [5.869, 1.775, 16.204], [7.354, 2.726, 14.416], [7.694, 7.87, 14.27], [8.228, 5.653, 15.808], [2.477, 6.518, 14.892], [2.296, 0.534, 10.17], [6.773, 9.277, 20.015], [3.389, 5.304, 12.461], [8.052, 0.97, 16.436]]}, "structure_after_r2SCAN": {"cell_angstrom": [10.5, 10.5, 29.0], "elements": "O O O O O Si Si O Si Si Si O Si Si O O O Si O Si Si O O Si Si Si O O O O O Si O O O O O O O O Si O O O Si O O O O O O O O Si O O O Si Si O Si Si Si O Si O Si O O O O O Hf O O O Hf O Hf O O O O O O O Hf O O O Hf Hf O O O O Hf O O O O O O Hf Hf O Hf O Hf O O Hf O O Hf Hf O O Hf O Hf O Hf O Hf O Hf O O Hf O Hf O O Hf O O O O O O O Hf Hf Sr O O O O O Zr Sr Zr Sr Zr O O O O O Sr O O Zr", "tags": "10101100000011110010110100110001001100111010000101011100101101001011011021122222121211221221222121211111111222211122211221121112221212122121121111111111111111111111", "positions_angstrom": [[9.445, 7.512, 9.972], [6.463, 9.793, 5.187], [6.484, 8.031, 12.107], [7.145, 3.904, 5.568], [8.5, 6.312, 12.133], [9.308, 0.837, 8.94], [5.062, 9.721, 6.025], [4.737, 3.018, 6.111], [2.286, 0.317, 6.105], [1.471, 7.931, 7.374], [6.609, 5.971, 8.46], [3.157, 4.156, 7.841], [1.436, 5.659, 15.671], [8.631, 6.241, 10.523], [1.264, 8.253, 8.945], [6.263, 5.508, 13.08], [5.326, 6.929, 8.086], [5.747, 4.28, 6.303], [2.851, 0.727, 12.662], [3.699, 2.698, 7.301], [0.141, 8.616, 10.081], [4.682, 4.289, 10.121], [3.79, 0.089, 5.469], [3.884, 5.528, 10.844], [8.681, 3.822, 6.136], [6.807, 9.943, 8.454], [10.04, 10.111, 9.685], [4.457, 9.601, 11.421], [4.597, 8.189, 5.915], [6.177, 4.528, 7.854], [0.676, 4.201, 8.48], [5.212, 2.722, 9.953], [8.748, 3.639, 7.756], [8.982, 10.395, 5.248], [10.166, 3.263, 13.381], [7.082, 6.094, 9.995], [1.889, 9.407, 6.816], [8.011, 6.479, 7.74], [9.728, 2.223, 9.691], [7.698, 0.686, 8.947], [2.152, 4.161, 9.176], [4.516, 2.015, 8.52], [5.622, 0.609, 13.301], [9.978, 0.842, 7.464], [9.97, 1.032, 5.848], [5.452, 10.163, 7.564], [8.366, 7.775, 5.425], [2.113, 2.903, 10.176], [2.732, 6.909, 7.121], [0.899, 8.884, 11.43], [0.962, 0.732, 5.241], [4.513, 1.673, 11.034], [4.99, 2.879, 14.239], [4.396, 0.56, 12.242], [9.45, 2.54, 5.489], [2.49, 1.681, 6.978], [4.527, 7.046, 10.686], [7.912, 9.303, 5.766], [5.439, 8.381, 10.939], [6.329, 9.003, 9.694], [9.066, 6.73, 6.48], [7.154, 6.841, 12.988], [4.341, 6.862, 6.776], [4.889, 5.607, 5.871], [6.118, 1.701, 14.463], [9.337, 5.275, 5.798], [9.744, 3.718, 9.019], [6.747, 2.78, 10.261], [0.046, 7.358, 6.81], [2.468, 5.544, 9.99], [9.295, 4.783, 10.181], [7.828, 9.237, 7.4], [9.942, 8.323, 21.945], [1.947, 4.892, 19.559], [5.54, 5.138, 15.989], [0.555, -0.427, 21.666], [7.274, 6.572, 23.036], [6.122, 1.323, 23.475], [4.683, 1.321, 21.956], [3.314, 8.314, 23.418], [9.651, 8.342, 19.802], [0.87, 4.823, 23.481], [0.579, 4.281, 16.008], [6.123, 4.826, 23.475], [9.668, -0.339, 17.863], [9.671, 1.331, 19.825], [7.275, 3.073, 23.041], [3.313, 4.818, 23.429], [4.403, 8.327, 19.848], [0.556, 3.071, 21.669], [9.94, 1.323, 21.948], [3.163, 6.534, 19.328], [3.277, -0.429, 21.47], [5.803, 3.071, 21.66], [3.314, 1.313, 23.434], [4.675, 6.611, 17.984], [9.941, 4.823, 21.944], [1.665, 2.985, 17.93], [0.871, 1.32, 23.485], [7.354, 7.093, 17.43], [4.445, 1.302, 19.748], [4.571, -0.502, 17.901], [10.785, 6.578, 14.968], [5.731, 1.307, 18.013], [0.498, 4.694, 18.168], [1.809, 6.13, 17.226], [0.817, 8.491, 17.368], [5.804, 6.569, 21.65], [4.686, 4.819, 21.955], [3.28, 6.559, 21.47], [8.562, 1.327, 23.413], [8.454, 6.684, 19.284], [6.922, 3.017, 17.71], [4.463, 4.732, 19.745], [2.023, 6.568, 23.055], [2.021, 3.068, 23.061], [8.53, 3.073, 21.456], [4.424, 2.97, 17.797], [5.643, 4.66, 17.933], [8.53, -0.423, 21.456], [7.271, -0.426, 23.039], [9.681, 4.86, 19.786], [3.065, -0.432, 19.306], [8.562, 8.324, 23.406], [3.093, 3.019, 19.371], [1.914, 1.295, 19.742], [8.359, -0.495, 19.43], [3.278, 3.061, 21.477], [0.872, 8.321, 23.482], [4.687, 8.319, 21.947], [1.688, -0.176, 17.784], [2.023, -0.431, 23.057], [1.996, 8.175, 19.053], [0.558, 6.574, 21.661], [8.227, 3.123, 19.306], [6.123, 8.323, 23.469], [8.562, 4.827, 23.408], [9.85, 6.531, 17.715], [8.532, 6.571, 21.454], [7.207, 4.989, 19.243], [9.618, 3.106, 17.867], [5.801, -0.427, 21.654], [0.483, 1.372, 18.262], [5.761, 8.317, 18.238], [1.992, 3.187, 12.722], [7.136, -0.572, 17.672], [9.549, 8.77, 15.743], [2.012, 8.546, 15.96], [7.166, 1.267, 19.465], [9.816, 1.313, 15.926], [9.454, 3.21, 15.167], [7.886, 3.584, 12.171], [8.722, 6.715, 15.861], [1.192, 8.558, 13.771], [4.715, 4.845, 14.314], [6.232, 0.948, 15.893], [7.632, 2.226, 14.173], [7.55, 7.48, 14.379], [8.37, 4.859, 15.37], [2.746, 5.323, 14.791], [2.236, 0.47, 10.227], [7.102, 8.305, 19.702], [3.619, 5.092, 12.354], [8.507, -0.131, 16.169]]}, "run_times": ["melt and quench of 2 cells with the learned potential PET-MAD, 64 runs (164 atoms): 3,184 to 4,962 s each on 4 vCPUs (AMD EPYC, Intel Xeon).", "r²SCAN relaxation, 128 runs (164 atoms): 120 to 1,260 s each on 16 vCPUs (AMD EPYC, Intel Xeon).", "HSE06 single point, 4 runs (164 atoms): 461 to 1,024 s each on 16 vCPUs (AMD EPYC, Intel Xeon)."]}